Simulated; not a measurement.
{"formula": "KCr4VSe8", "space_group": "P-1", "property": "band gap", "method": {"name": "HSE06, without phonons or spin–orbit coupling", "program": "dft", "known_error": "In our tests on 44 magnetic insulators of 3d metals, HSE06 missed the measured gap, mostly an edge of absorption, by 0.7 eV on average, and was usually too wide."}, "notes": ["The least direct gap is taken within one spin.", "HSE06 can open a false gap in a magnetic chalcogenide, pnictide or intermetallic compound of V, Cr, Fe, Co or Ni that is really a metal, or make a real gap far too wide: in one of our tests three times the measured one.", "Coordinates of k are in the reciprocal axes of the conventional cell.", "The remaining notes are on the crystal's structure and ground state.", "r²SCAN can choose the wrong magnetic order, or give one to a crystal that really has none."], "structure": {"cell": {"a": 3.691, "b": 9.124, "c": 9.581, "alpha": 104.71, "beta": 100.29, "gamma": 90.13}, "sites": [["K", "1a", 0, 0, 0], ["Cr", "2i", 0.1632, 0.475, 0.3155], ["Cr", "2i", 0.2076, 0.835, 0.4092], ["V", "1e", 0.5, 0.5, 0], ["Se", "2i", 0.0784, 0.6549, 0.1527], ["Se", "2i", 0.2612, 0.3453, 0.5245], ["Se", "2i", 0.3243, 0.0113, 0.6603], ["Se", "2i", 0.4056, 0.6779, 0.8296]], "relaxed_in": "r²SCAN", "starting_structure": "a calculated one, made by putting other elements into a structure from the Materials Project or the Crystallography Open Database and relaxing it with the learned potential PET-OMat"}, "values": {"band_gap_eV": 1.03, "gap_type": "indirect", "valence_top_at": "Γ", "conduction_bottom_at": "zone-boundary point k = (0.5, 0.5, −0.5)", "least_direct_gap_eV": 1.1, "least_direct_gap_at": "Γ"}, "ground_state": {"method": "r²SCAN", "program": "dft", "energy_above_hull_meV_per_atom": null, "band_gap_eV": 0.32, "magnetic_order": "ferromagnetic"}, "notes_on_the_results": {"notes": ["Both edges belong to the majority spin.", "The remaining notes are on the crystal's structure and ground state.", "The crystal's relaxation began in space group C2/m with 14 atoms in the primitive cell, and didn't keep that symmetry.", "The d electrons can settle in several states here, and a plain start needn't reach the lowest. So after a first relaxation and search of the magnetic orders, the DFT code searched for it, on coarse settings and with no symmetry imposed. The r²SCAN structure and order were then found again, starting from that search's orbitals. A lower state may still exist, as in a larger cell. The crystal isn't compared with competing phases, since their orbitals weren't searched in that way."]}, "run_times": {"this_property": ["HSE06 single point with band energies, 3 runs (14 atoms, 30 k-points, bands at 10 k-points, spin-polarised): 16 to 18 min each on 16 vCPUs (Intel Xeon), summing to 50 min.", "PBEsol+U single point (14 atoms, 12 k-points, spin-polarised): 50 s on 4 vCPUs (Intel Xeon).", "PBEsol+U single point, 6 runs (14 atoms, 12 k-points, spin-polarised): 16 to 63 s each on 16 vCPUs (Intel Xeon), summing to 2.9 min.", "PBEsol+U search for the lowest filling of the orbitals (14 atoms, 12 k-points, spin-polarised, light settings): 9.8 min on 4 vCPUs (Intel Xeon).", "Together these used 15 vCPU-hours."]}}